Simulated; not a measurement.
{"formula": "La2CoNiC", "space_group": "P4/mmm", "property": "magnetic ordering temperature, exchange couplings and magnons", "method": {"name": "r²SCAN linear response, with a classical Monte Carlo", "program": "The DFT code and UppASD 6.0.2"}, "notes": ["The spins are turned slightly, with all the electrons free to relax, and the energy is mapped on E = −Σ J e·e over pairs of unit vectors, so a positive J favours parallel spins.", "The Curie–Weiss temperature is much rougher than an ordering temperature, and can have the wrong sign where couplings compete.", "A coupling's neighbours are the number of such pairs that an atom of its first site has, on average.", "The remaining notes are on the crystal's structure and ground state.", "r²SCAN puts the magnetic metals Cr, Fe and Co too low in energy beside many of their compounds, so one that has been made can seem unstable, most of all where that element is among its competing phases.", "r²SCAN can give a metal moments that are too large, or that the real one lacks, and can choose the wrong order."], "caution": "Some of these results are doubtful; see the notes after them.", "values": {"neel_temperature_K": 315, "mean_field_temperature_K": 630, "curie_weiss_temperature_K": -390, "model_keeps_the_order": true, "magnon_bandwidth_meV": 738, "fastest_magnon_speed_km_per_s": 330, "mean_spins_with_what_they_induce_μB": {"Co": 0.62}, "chief_couplings": [{"pair": "Co–Co", "distance_Å": 3.6, "neighbours": 2, "spins": "opposed", "J_meV": -58.1}, {"pair": "Co–Co", "distance_Å": 5.27, "neighbours": 4, "spins": "parallel", "J_meV": 5.0}, {"pair": "Co–Co", "distance_Å": 6.38, "neighbours": 8, "spins": "opposed", "J_meV": -0.5}, {"pair": "Co–Co", "distance_Å": 7.2, "neighbours": 2, "spins": "parallel", "J_meV": 11.3}, {"pair": "Co–Co", "distance_Å": 7.45, "neighbours": 4, "spins": "parallel", "J_meV": -3.7}]}, "structure": {"cell": {"a": 5.271, "c": 3.6}, "sites": [["La", "2e", 0, 0.5, 0.5], ["Co", "1a", 0, 0, 0], ["Ni", "1c", 0.5, 0.5, 0], ["C", "1b", 0, 0, 0.5]], "relaxed_in": "r²SCAN", "starting_structure": "a calculated one from the Alexandria database"}, "ground_state": {"method": "r²SCAN", "program": "dft", "energy_above_hull_meV_per_atom": 98, "magnetic_order": "antiferromagnetic"}, "notes_on_the_results": {"notes": ["The state that began with all its spins parallel has lost its moments, and lies 55 meV per spin above this order in r²SCAN, which is far less than parallel spins do in the model. So its spins don't follow the model, and none of these values can be relied on.", "In this calculation it is a metal. The moment on Ni (0.22 μB) counts as induced, and not as a spin. Induced moments are by Hirshfeld's partitioning.", "All of one atom's couplings add up to: Co +163 meV. In such a sum each counts as positive where it favours this order. The model fades them out between 12 and 24 Å, and each sum is of the faded ones, though the chief couplings are given whole. In the model, parallel spins lie 132 meV per spin above this order, with the structure held.", "In the model this order is stable against every small turn, so no spiral, canting or other order lies lower.", "Moments this small change their size as they turn, which the model leaves out, so the temperatures may be wrong by a factor of two or more.", "The magnons are from linear spin-wave theory without anisotropy. The long waves' speed in the slowest direction couldn't be settled. The higher magnons would be broadened by the electrons' spin flips. The model holds these small moments at a fixed size, so its magnons may be far off.", "The response is on a k-mesh of 500 points, with a smearing of 0.1 eV.", "A metal's distant couplings converge slowly. In our test on 142 metals of up to 16 atoms, by the force theorem, a k-mesh 1.5 times as fine, with the couplings faded out by 36 Å, changed the mean-field temperature by a median 1%. It changed those stiffnesses and magnon speeds that we would give as values by a median 3%, and one in ten by over 14%, and it reversed the order's stability against small turns in 9 of the metals."]}, "run_times": {"this_property": ["r²SCAN single point (10 atoms, 72 k-points, spin-polarised, light settings): 13 s on 4 vCPUs (Intel Xeon).", "r²SCAN single point with exchange couplings (10 atoms, 500 k-points, spin-polarised): 8.0 min on 8 vCPUs (Intel Xeon).", "UppASD, classical Heisenberg Monte Carlo temperature scan with the model's ground state and spin waves (2 spins and 592 couplings per cell, supercells of some thousands of spins): 7.1 min on 2 vCPUs (AMD EPYC).", "Together these used 79 vCPU-minutes."]}}